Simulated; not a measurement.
{"formula": "BaP3", "space_group": "C2/m", "property": "shifts of the vibrations at Γ with pressure", "method": {"name": "harmonic modes at Γ, from force constants by displacements in r²SCAN+rVV10, in cells with 2% less and more volume, with the shape and atoms relaxed", "program": "The DFT code, with our own scripts for the modes and their slopes", "known_error": "In our tests on 14 insulators without moments, half of 62 measured slopes, all under 10 cm⁻¹ per GPa, were met within 0.4, and nine in ten within 1.1."}, "notes": ["A Grüneisen parameter is −d ln ν/d ln V, and a slope is that times the frequency over the bulk modulus, both at zero pressure and 0 K.", "In our tests, two codes' Grüneisen parameters differed by up to 0.15 for lines above 170 cm⁻¹, and mostly by up to 0.4 for those from 90 to 150, and none under 90 was compared. For a line near 90 cm⁻¹ that pressure softens fast, they were −5.9 and −4.4.", "Polar modes are taken at their transverse frequencies.", "The cell's angles change too, so the axes' changes needn't add up to the volume's."], "caution": "The crystal's structure or ground state is in some doubt; see the notes after the results.", "structure": {"cell": {"a": 11.673, "b": 7.664, "c": 4.764, "beta": 112.63}, "sites": [["Ba", "4i", 0.1729, 0, 0.3139], ["P", "4i", 0.4079, 0, 0.0194], ["P", "8j", 0.0839, 0.2669, 0.7095]], "relaxed_in": "r²SCAN+rVV10", "starting_structure": "a calculated one from the Materials Project"}, "values": {"highest_mode_slope_cm-1_per_GPa": 5.3, "highest_mode_gruneisen_parameter": 0.56, "least_gruneisen_parameter_of_modes_from_50_cm-1": 0.1, "modes": [{"frequency_cm-1": 68, "symmetry": "Bg", "allowed_in": "Raman", "gruneisen_parameter": 0.1, "slope_cm-1_per_GPa": 0.2, "kinetic_energy_and_motion": "Ba 59%, P 41%"}, {"frequency_cm-1": 80, "symmetry": "Ag", "allowed_in": "Raman", "gruneisen_parameter": 2.5, "slope_cm-1_per_GPa": 4.2, "kinetic_energy_and_motion": "Ba 99%"}, {"frequency_cm-1": 91, "symmetry": "Ag", "allowed_in": "Raman", "gruneisen_parameter": 1.3, "slope_cm-1_per_GPa": 2.4, "kinetic_energy_and_motion": "Ba 96%"}, {"frequency_cm-1": 105, "symmetry": "Bg", "allowed_in": "Raman", "gruneisen_parameter": 1.9, "slope_cm-1_per_GPa": 4.1, "kinetic_energy_and_motion": "P 62%, Ba 38%"}, {"frequency_cm-1": 119, "symmetry": "Bu", "allowed_in": "infrared", "gruneisen_parameter": 2.8, "slope_cm-1_per_GPa": 6.9, "kinetic_energy_and_motion": "P 60%, Ba 40%"}, {"frequency_cm-1": 122, "symmetry": "Au", "allowed_in": "infrared", "gruneisen_parameter": 2.3, "slope_cm-1_per_GPa": 5.9, "kinetic_energy_and_motion": "P 60%, Ba 40%"}, {"frequency_cm-1": 130, "symmetry": "Bu", "allowed_in": "infrared", "gruneisen_parameter": 2.1, "slope_cm-1_per_GPa": 5.8, "kinetic_energy_and_motion": "P 61%, Ba 39%"}, {"frequency_cm-1": 175, "symmetry": "Bg", "allowed_in": "Raman", "gruneisen_parameter": 1.16, "slope_cm-1_per_GPa": 4.2, "kinetic_energy_and_motion": "P 100%"}, {"frequency_cm-1": 190, "symmetry": "Bu", "allowed_in": "infrared", "gruneisen_parameter": 0.64, "slope_cm-1_per_GPa": 2.5, "kinetic_energy_and_motion": "P 99%"}, {"frequency_cm-1": 190, "symmetry": "Au", "allowed_in": "infrared", "gruneisen_parameter": 0.54, "slope_cm-1_per_GPa": 2.2, "kinetic_energy_and_motion": "P 100%"}, {"frequency_cm-1": 208, "symmetry": "Ag", "allowed_in": "Raman", "gruneisen_parameter": 0.7, "slope_cm-1_per_GPa": 3.1, "kinetic_energy_and_motion": "P 96%"}, {"frequency_cm-1": 243, "symmetry": "Bg", "allowed_in": "Raman", "gruneisen_parameter": 0.37, "slope_cm-1_per_GPa": 1.9, "kinetic_energy_and_motion": "P 97%"}, {"frequency_cm-1": 255, "symmetry": "Ag", "allowed_in": "Raman", "gruneisen_parameter": 0.46, "slope_cm-1_per_GPa": 2.5, "kinetic_energy_and_motion": "P 100%"}, {"frequency_cm-1": 309, "symmetry": "Bu", "allowed_in": "infrared", "gruneisen_parameter": 0.14, "slope_cm-1_per_GPa": 0.9, "kinetic_energy_and_motion": "P 100%"}, {"frequency_cm-1": 364, "symmetry": "Ag", "allowed_in": "Raman", "gruneisen_parameter": 0.68, "slope_cm-1_per_GPa": 5.2, "kinetic_energy_and_motion": "P 100%; stretches P–P"}, {"frequency_cm-1": 403, "symmetry": "Au", "allowed_in": "infrared", "gruneisen_parameter": 0.54, "slope_cm-1_per_GPa": 4.5, "kinetic_energy_and_motion": "P 100%; stretches P–P"}, {"frequency_cm-1": 415, "symmetry": "Bu", "allowed_in": "infrared", "gruneisen_parameter": 0.66, "slope_cm-1_per_GPa": 5.7, "kinetic_energy_and_motion": "P 100%; stretches P–P"}, {"frequency_cm-1": 421, "symmetry": "Ag", "allowed_in": "Raman", "gruneisen_parameter": 0.84, "slope_cm-1_per_GPa": 7.4, "kinetic_energy_and_motion": "P 100%; stretches P–P"}, {"frequency_cm-1": 426, "symmetry": "Au", "allowed_in": "infrared", "gruneisen_parameter": 0.75, "slope_cm-1_per_GPa": 6.7, "kinetic_energy_and_motion": "P 100%; stretches P–P"}, {"frequency_cm-1": 440, "symmetry": "Ag", "allowed_in": "Raman", "gruneisen_parameter": 0.6, "slope_cm-1_per_GPa": 5.5, "kinetic_energy_and_motion": "P 100%; stretches P–P"}, {"frequency_cm-1": 450, "symmetry": "Bg", "allowed_in": "Raman", "gruneisen_parameter": 0.56, "slope_cm-1_per_GPa": 5.3, "kinetic_energy_and_motion": "P 100%; stretches P–P"}], "bulk_modulus_GPa": 48, "percent_change_of_axes_for_1_percent_of_volume": {"a": 0.37, "b": 0.31, "c": 0.25}}, "ground_state": {"method": "r²SCAN+rVV10", "program": "dft", "energy_above_hull_meV_per_atom": 0, "magnetic_order": "none"}, "notes_on_the_results": {"notes": ["A separate calculation of its harmonic spectrum, by frozen waves, found no imaginary mode at its own wavevectors.", "The remaining notes are on the crystal's structure and ground state.", "At its size, the gap in r²SCAN+rVV10 is typically 20 to 40% too narrow, by our tests, and can be under half the real one."]}, "run_times": {"this_property": ["r²SCAN+rVV10 relaxation in a fixed cell, 7 runs (8 atoms, 192 k-points): from 5 s (2 steps) to 12 s (5 steps) on 16 vCPUs (AMD EPYC), summing to 60 s.", "r²SCAN+rVV10 finite-difference Γ-point phonons with their ground state, 3 runs (8 atoms, 120 k-points): 33 to 42 s each on 16 vCPUs (AMD EPYC), summing to 1.9 min.", "Together these used 47 vCPU-minutes."]}}